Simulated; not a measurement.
{"formula": "La2IrPdP2", "space_group": "P-6m2", "property": "relaxed structure and formation energy", "method": {"name": "r²SCAN", "program": "dft", "known_error": "On compounds other than oxides and halides in our tests, it missed measured formation enthalpies by 0.06 eV per atom and volumes by 1.6% on average. Its competing phases and elements may have used any of our builds. Put on one zero, their energies agreed within 0.13 meV per atom in nine of ten, but about one magnetic run in fifty ended in another state."}, "notes": ["A learned potential took the relaxation's first steps, and DFT finished it. No distortion of lower symmetry was looked for, except any that an order of spins or orbitals brings, so the crystal may be unstable against one.", "The values with spin–orbit coupling rest on a further run, with no atom moved. All the others leave it out.", "The hull is built from a list of measured and predicted phases of these elements, in the same method. Most of those were relaxed by a learned potential and then loosely by DFT, which in a few left the potential's cell as it was.", "In our tests the cohesive energies of 22 transition metals missed by 0.4 eV per atom on average, and a compound carries its elements' errors in proportion.", "The states at the Fermi level are averaged over about 0.1 eV.", "A label such as P1 counts that element's sites, in the structure's order.", "Our list of phases has no other structure of this formula, so none was compared."], "structure": {"cell": {"a": 4.175, "c": 8.342}, "sites": [["La", "2g", 0, 0, 0.2445], ["Ir", "1c", "1/3", "2/3", 0], ["Pd", "1f", "2/3", "1/3", 0.5], ["P", "1d", "1/3", "2/3", 0.5], ["P", "1e", "2/3", "1/3", 0]], "relaxed_in": "r²SCAN", "before_relaxation": {"source": "a calculated one from the Open Quantum Materials Database", "space_group": "P-6m2", "cell": {"a": 4.189, "c": 8.314}, "sites": [["La", "2g", 0, 0, 0.2444], ["Ir", "1c", "1/3", "2/3", 0], ["Pd", "1f", "2/3", "1/3", 0.5], ["P", "1d", "1/3", "2/3", 0.5], ["P", "1e", "2/3", "1/3", 0]]}}, "values": {"formation_energy_eV_per_atom": -1.367, "energy_above_hull_meV_per_atom": 34, "cohesive_energy_eV_per_atom": 5.68, "band_gap_eV": 0.0, "states_at_fermi_level_per_eV_per_atom": 0.35, "unenhanced_sommerfeld_coefficient_mJ_per_K2_per_mol_of_atoms": 0.83, "density_g_per_cm3": 8.42, "volume_Å3_per_atom": 20.99, "magnetic_order": "none", "formation_energy_with_spin_orbit_eV_per_atom": -1.363, "band_gap_with_spin_orbit_eV": 0.0, "states_at_fermi_level_with_spin_orbit_per_eV_per_atom": 0.38, "dimensions_of_bonding": 3, "is_polar": false, "nearest_neighbours_Å": {"Ir–P": 2.41, "Pd–P": 2.41, "La–Ir": 3.16}, "neighbours": {"La": "3 Ir at 3.16 Å, 6 P (3 at 3.16 and 3 at 3.22 Å) and 3 Pd at 3.22 Å [LaP₆ octahedron, angles 81 to 98°]", "Ir": "3 P at 2.41 Å and 6 La at 3.16 Å [IrP₃ trigonal plane]", "Pd": "3 P at 2.41 Å and 6 La at 3.22 Å [PdP₃ trigonal plane]", "P1": "3 Pd at 2.41 Å and 6 La at 3.22 Å", "P2": "3 Ir at 2.41 Å and 6 La at 3.16 Å"}, "lowest_mixture_of_other_formulas": [{"formula": "LaIrP", "space_group": "P2_13", "share_of_atoms": 0.5, "formation_energy_eV_per_atom": -1.361, "structure_is_from": "Alexandria"}, {"formula": "LaPdP", "space_group": "P6_3/mmc", "share_of_atoms": 0.5, "formation_energy_eV_per_atom": -1.442, "structure_is_from": "the Materials Project"}], "energy_above_that_mixture_meV_per_atom": 34}, "notes_on_the_results": {"notes": ["Through its 6 P, La shares faces with 2 La, edges with 6 La, 3 Ir and 3 Pd, and corners with 12 La (La–P–La 135 to 136°), 3 Ir and 3 Pd. Through its 3 P, Ir shares edges with 6 La, and corners with 6 La and 6 Ir (Ir–P–Ir 120°). Through its 3 P, Pd shares edges with 6 La, and corners with 6 La and 6 Pd (Pd–P–Pd 120°).", "The formation energy is relative to double hcp La, fcc Ir, fcc Pd (ferromagnetic in r²SCAN, unlike the real metal; the moments lower that metal by about 10 meV per Pd atom) and black P (measured enthalpies usually start from red P or else from white P, which lies higher).", "No lower state came from starting with parallel or opposed spins."]}, "run_times": {"relaxation_and_ground_state": ["The learned potential PET-MAD, first guess at the structure, which DFT may not use (6 atoms): 19 s on 4 vCPUs (AMD EPYC).", "r²SCAN single point, 10 runs: from 8 s (6 atoms, 500 k-points, light settings) to 22 s (12 atoms, 243 k-points, spin-polarised, light settings) on 4 vCPUs, summing to 1.9 min.", "r²SCAN single point, 2 runs (12 atoms, spin-polarised, light settings): 14 s (300 k-points) and 19 s (250 k-points) on 16 vCPUs (AMD EPYC).", "r²SCAN relaxation (6 atoms, 405 k-points, 5 steps): 16 s on 4 vCPUs (AMD EPYC).", "r²SCAN relaxation (6 atoms, 864 k-points, 4 steps): 8 s on 16 vCPUs (AMD EPYC).", "r²SCAN single point with band energies (6 atoms, 500 k-points, bands at 158 k-points): 17 s on 4 vCPUs (AMD EPYC).", "r²SCAN single point with density of states (6 atoms, 196 k-points, 1,568-point k-mesh for the density of states): 22 s on 4 vCPUs (Intel Xeon).", "r²SCAN+SOC single point with density of states (6 atoms, 196 k-points, 1,568-point k-mesh for the density of states): 16 s on 16 vCPUs (AMD EPYC).", "Together these used 28 vCPU-minutes."]}}